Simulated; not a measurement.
{"formula": "Fe21O23", "space_group": "P1", "property": "effective masses", "method": {"name": "r²SCAN+U without spin–orbit coupling or phonons, as the bare bands' conductivity masses, averaged over each edge's carriers at 300 K", "program": "The DFT code and BoltzTraP2 26.3.1"}, "notes": ["A carrier's mass is the harmonic mean over directions.", "The distance to the next band is the least at one k-point, among the states within 0.1 eV of the edge.", "The moments are held in their order, which a real crystal may have lost at 300 K. Another order, even of nearly the same energy, can halve or double a heavy mass.", "Values are capped at 50 mₑ. A heavier mass is only rough, and the interpolation's noise can make it far too light.", "The calculated cell is nearly 46 copies of a smaller one. That folds the bands, so the next band can be the same one, brought from another wavevector.", "These masses can depend strongly on the U, and with the same U two codes differed by a quarter in one of our tests. Real carriers in such a crystal may hop as small polarons, which are left out.", "The remaining notes are on the crystal's structure and ground state.", "In our tests on oxides, the gap in r²SCAN with a U missed measured ones by 0.5 eV on average, and was about as often too wide as too narrow.", "r²SCAN+U can choose the wrong magnetic order, or give one to a crystal that really has none."], "caution": "Some of these results are doubtful; see the notes after them.", "structure": {"cell": {"a": 6.864, "b": 8.032, "c": 9.658, "alpha": 82.28, "beta": 73.12, "gamma": 64.49}, "sites": [["Fe", "1a", 0, 0, 0], ["Fe", "1a", 0.0155, 0.4384, 0.3542], ["Fe", "1a", 0.0649, 0.8788, 0.7088], ["Fe", "1a", 0.1023, 0.313, 0.0538], ["Fe", "1a", 0.1659, 0.7366, 0.4001], ["Fe", "1a", 0.2531, 0.614, 0.0988], ["Fe", "1a", 0.2871, 0.0572, 0.4436], ["Fe", "1a", 0.3349, 0.4763, 0.7893], ["Fe", "1a", 0.3858, 0.9031, 0.1414], ["Fe", "1a", 0.4134, 0.3567, 0.4825], ["Fe", "1a", 0.4573, 0.8024, 0.8232], ["Fe", "1a", 0.5124, 0.2205, 0.1805], ["Fe", "1a", 0.5509, 0.6487, 0.521], ["Fe", "1a", 0.5763, 0.0978, 0.8763], ["Fe", "1a", 0.6688, 0.9648, 0.578], ["Fe", "1a", 0.7313, 0.3953, 0.9245], ["Fe", "1a", 0.7691, 0.8174, 0.2716], ["Fe", "1a", 0.8183, 0.2624, 0.6243], ["Fe", "1a", 0.8396, 0.7085, 0.9725], ["Fe", "1a", 0.8886, 0.1375, 0.3132], ["Fe", "1a", 0.9445, 0.5591, 0.6688], ["O", "1a", 0.0172, 0.4527, 0.8796], ["O", "1a", 0.085, 0.8549, 0.2008], ["O", "1a", 0.1092, 0.2974, 0.5459], ["O", "1a", 0.1572, 0.7469, 0.9077], ["O", "1a", 0.2003, 0.1783, 0.2454], ["O", "1a", 0.2334, 0.6046, 0.6063], ["O", "1a", 0.2999, 0.0546, 0.9607], ["O", "1a", 0.3192, 0.4707, 0.289], ["O", "1a", 0.3741, 0.8965, 0.6298], ["O", "1a", 0.3991, 0.3654, 0.9892], ["O", "1a", 0.4297, 0.8124, 0.343], ["O", "1a", 0.5364, 0.2215, 0.6631], ["O", "1a", 0.5328, 0.6556, 0.0098], ["O", "1a", 0.5761, 0.0904, 0.3814], ["O", "1a", 0.6566, 0.5164, 0.7178], ["O", "1a", 0.6848, 0.9564, 0.0852], ["O", "1a", 0.7312, 0.3934, 0.4371], ["O", "1a", 0.775, 0.8331, 0.7667], ["O", "1a", 0.8426, 0.2391, 0.1129], ["O", "1a", 0.8566, 0.7159, 0.4622], ["O", "1a", 0.8591, 0.146, 0.8178], ["O", "1a", 0.9768, 0.5602, 0.1512], ["O", "1a", 0.9888, 0.02, 0.5041]], "relaxed_in": "r²SCAN+U (U = 2.5 eV on Fe)", "starting_structure": "a calculated one from the Materials Project"}, "values": {"electron_mass_mₑ": "over 50", "electron_masses_by_direction_mₑ": {"along a": "over 50", "at 2° from the normal to the ac plane": "over 50", "normal to the ab plane": "over 50"}, "electron_density_of_states_mass_mₑ": 19, "effective_density_of_conduction_states_at_300_K_per_cm3": 2e+21, "distance_to_the_next_conduction_band_of_its_spin_eV": 0.03, "hole_mass_mₑ": "over 50", "hole_masses_by_direction_mₑ": {"at 13° from [1−10]": "over 50", "at 3° from [110]": "over 50", "normal to the ab plane": "over 50"}, "hole_density_of_states_mass_mₑ": 17, "effective_density_of_valence_states_at_300_K_per_cm3": 1.7e+21, "distance_to_the_next_valence_band_of_its_spin_eV": 0.02}, "ground_state": {"method": "r²SCAN+U", "program": "dft", "energy_above_hull_meV_per_atom": 42, "magnetic_order": "antiferromagnetic"}, "notes_on_the_results": {"notes": ["Electrons: 89 mₑ along a, 610 at 2° from the normal to the ac plane and over 100000 normal to the ab plane, with a harmonic mean of 230. Their density-of-states mass, with all bands and valleys, is 18.7 mₑ. At the edge's own wavevector, the next band of its spin lies 0.05 eV higher. Among the states within 0.1 eV of the edge, that vertical distance falls to about 0.03 eV.", "Holes: 56 mₑ at 13° from [1−10], 99 at 3° from [110] and 5000 normal to the ab plane, with a harmonic mean of 110. Their density-of-states mass, with all bands and valleys, is 16.6 mₑ. At the edge's own wavevector, the next band of its spin lies 0.02 eV lower. Among the states within 0.1 eV of the edge, that vertical distance is no smaller.", "The remaining notes are on the crystal's structure and ground state.", "The lowest calculated mixture of competing phases rests on the fitted energy of Fe, with which that metal's compounds are usually off by 0.1 eV for each of its atoms, and seldom by over 0.3. Alloys and other metal-rich compounds of Fe are left out in r²SCAN+U, and one of them might lower the mixture."], "on_the_method": {"known_error": "We have no test on magnets or on bands as narrow as its electrons' and holes', whose masses depend strongly on the functional and the U, and whose real carriers often hop as small polarons."}}, "run_times": {"this_property": ["r²SCAN+U single point with band energies, 8 runs (88 atoms, 50 k-points, spin-polarised): from 7.9 min (bands at 31 k-points) to 18 min (bands at 108 k-points) on 16 vCPUs (AMD EPYC), summing to 2.0 h.", "BoltzTraP2, band interpolation and Boltzmann transport (88 atoms, 54 bands, 31 irreducible k-points): 7 s on 4 vCPUs (AMD EPYC).", "Together these used 32 vCPU-hours."]}}